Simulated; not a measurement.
{"formula": "Ba2Ti2O5", "space_group": "Pmmm", "property": "plasma frequency and Fermi velocity", "method": {"name": "r²SCAN+U (U = 1.4 eV on Ti)", "program": "The DFT code and BoltzTraP2 26.3.1", "known_error": "In our tests on 28 metals, its plasma frequencies missed the measured ones by 13% in the median and were mostly too high, most of all in the magnets Fe and FeSn, at 1.7 and 2.6 times the measured."}, "notes": ["BoltzTraP2 interpolated the bands from 272 irreducible k-points. The sums over the Fermi surface are at 300 K, without spin–orbit coupling. The plasma frequency is Drude's, unscreened. All electrons are taken to have one mean free path λ, which isn't calculated. Correlations that make electrons heavier are left out.", "These figures depend on the U, and this method can leave a real Mott insulator metallic.", "These are the figures of the magnetic order that is given, and can change much with that order.", "The remaining notes are on the crystal's structure and ground state.", "r²SCAN+U can choose the wrong magnetic order, or give one to a crystal that really has none."], "caution": "The crystal's structure or ground state is in some doubt; see the notes after the results.", "structure": {"cell": {"a": 4.008, "b": 4.04, "c": 8.001}, "sites": [["Ba", "2q", 0, 0, 0.2426], ["Ti", "1f", 0.5, 0.5, 0], ["Ti", "1h", 0.5, 0.5, 0.5], ["O", "1b", 0.5, 0, 0], ["O", "1e", 0, 0.5, 0], ["O", "1g", 0, 0.5, 0.5], ["O", "2t", 0.5, 0.5, 0.2534]], "relaxed_in": "r²SCAN+U (U = 1.4 eV on Ti)", "starting_structure": "a calculated one from the Open Quantum Materials Database"}, "values": {"plasma_frequency_eV": 2.21, "rms_fermi_velocity_1e5_m_per_s": 4.45, "resistivity_times_mean_free_path_1e-16_ohm_m2": 49.5, "lowest_plasma_frequency_eV": 1.08, "highest_plasma_frequency_eV": 3.15, "resistivity_times_mean_free_path_along_best_axis_1e-16_ohm_m2": 29.8, "resistivity_times_mean_free_path_along_worst_axis_1e-16_ohm_m2": 115, "spin_polarisation_of_current_percent": -12}, "ground_state": {"method": "r²SCAN+U", "program": "dft", "energy_above_hull_meV_per_atom": 34, "magnetic_order": "ferromagnetic", "kind_of_order_is_decided_in_this_method": false}, "notes_on_the_results": {"notes": ["The plasma frequency is 3.15 eV along b, 1.88 along a and 1.08 along c, with a root mean square of 2.21.", "The resistivity times λ is 29.8 × 10⁻¹⁶ Ω m² along b, 54.3 along a and 115 along c, with a harmonic mean of 49.5.", "The mean plasma frequency is 1.47 eV for the majority spin and 1.65 eV for the minority spin, which add in squares. In these sums the two spins have 0.10 and 0.03 states per eV and atom, with root-mean-square velocities of 3.40 and 6.79 × 10⁵ m/s. With one relaxation time, the current's spin polarisation is 12%, in favour of the minority spin.", "The remaining notes are on the crystal's structure and ground state.", "The lowest calculated mixture of competing phases rests on the fitted energy of Ti, with which that metal's compounds are usually off by 0.1 eV for each of its atoms, and seldom by over 0.3. Alloys and other metal-rich compounds of Ti are left out in r²SCAN+U, and one of them might lower the mixture.", "The magnetic order is undecided, since the lowest states are too close to rank with confidence.", "The crystal comes out as a metal with its U, which suits insulators: a U favours moments, and an order of charges or orbitals that would open a gap can be missed."]}, "run_times": {"this_property": ["r²SCAN+U single point with band energies, 3 runs (9 atoms, 672 k-points, spin-polarised): from 17 s (bands at 107 k-points) to 26 s (bands at 272 k-points) on 16 vCPUs (AMD EPYC), summing to 64 s.", "BoltzTraP2, band interpolation and Boltzmann transport, 2 runs (9 atoms, 8 bands): 3 s (107 irreducible k-points) and 5 s (272 irreducible k-points) on 4 vCPUs (AMD EPYC).", "Together these used 18 vCPU-minutes."]}}